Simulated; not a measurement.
{"formula": "YBi2O4F", "space_group": "P4/mmm", "property": "band gap", "method": {"name": "HSE06, without phonons or spin–orbit coupling, but for the values that name the coupling", "program": "dft", "known_error": "In our tests on 150 semiconductors to which it gave 1 to 4 eV, HSE06 missed the measured gap by 0.3 eV on average, and was up to about 1 eV too narrow in ionic ones."}, "notes": ["HSE06's band edges were sought on its k-mesh, at points where the ground state's bands lie at or near their edges, and where its own levels pointed to a narrower gap. So a place that symmetry doesn't fix is usually taken from those bands, and is only rough.", "The change that spin–orbit coupling makes to the gap is from HSE06 made self-consistent with it.", "In our tests on 16 gaps under 4 eV, HSE06 with the coupling was 0.2 eV narrower than measured on average, and it can be 1 eV narrower in an ionic crystal.", "Coordinates of k are in the reciprocal axes of the conventional cell."], "values": {"band_gap_eV": 2.31, "gap_type": "indirect", "valence_top_at": "near k = (0.27, 0, 0)", "conduction_bottom_at": "Γ", "least_direct_gap_eV": 2.54, "least_direct_gap_at": "Γ", "band_gap_with_spin_orbit_eV": 2.17, "least_direct_gap_with_spin_orbit_eV": 2.38}, "structure": {"cell": {"a": 3.803, "c": 8.534}, "sites": [["Y", "1a", 0, 0, 0], ["Bi", "2h", 0.5, 0.5, 0.2951], ["O", "4i", 0, 0.5, 0.163], ["F", "1b", 0, 0, 0.5]], "relaxed_in": "r²SCAN", "starting_structure": "a calculated one from the Open Quantum Materials Database"}, "ground_state": {"method": "r²SCAN", "program": "dft", "energy_above_hull_meV_per_atom": 30, "band_gap_eV": 1.72, "band_gap_with_spin_orbit_eV": 1.58, "magnetic_order": "none"}, "run_times": {"this_property": ["HSE06 single point with band energies, 2 runs (8 atoms, bands at 2 k-points): 8 s (36 k-points) and 10 s (72 k-points) on 16 vCPUs (AMD EPYC).", "HSE06+SOC single point with band energies (8 atoms, 36 k-points, bands at 2 k-points): 32 s on 16 vCPUs (AMD EPYC).", "Together these used 13 vCPU-minutes."]}}